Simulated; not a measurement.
{"formula": "Co2MnGe", "space_group": "Fm-3m", "property": "an error bar on a formation energy", "method": {"name": "BEEF-vdW's ensemble, starting from the crystal as relaxed in r²SCAN", "program": "VASP 6.6.1", "settings": {"compare": "elements"}, "run_in": "BEEF-vdW", "as_run": ["Energies in BEEF-vdW, by VASP. Each spread is one standard deviation over its ensemble of functionals, with the structures and densities held.", "The crystal was relaxed again in BEEF-vdW, from its ground state's magnetic order, and its volume grew by 3.7%."], "by_quantity": ["formation energy: BEEF-vdW, with its ensemble's spread"], "in_general": "The crystal, its elements and competing phases are relaxed in BEEF-vdW, which has an ensemble of variants (Wellendorff et al., 2012). All variants are GGAs with the same dispersion, so their spread misses shared errors. Of our 124 nonmagnetic compounds, 65% had a measured enthalpy within one spread. BEEF-vdW's formation enthalpies averaged 0.18 eV per atom too shallow for insulators, 0.12 for carbides, nitrides and borides, and about right for intermetallics. VASP gives the energies, their parts, forces and stresses, and ASE makes the ensemble's members from the parts. Our own scripts step the structures to their minima, take differences between phases, and work out the members' spread and shares."}, "notes": ["Energies in BEEF-vdW, by VASP. Each spread is one standard deviation over its ensemble of functionals, with the structures and densities held.", "It wasn't set against any competing phase.", "All the ensemble's functionals are GGAs, so its spread leaves out what a U or exact exchange would do to d or f electrons with moments. Our 124 test compounds had no moments."], "structure": {"cell": {"a": 5.685}, "sites": [["Co", "8c", 0.25, 0.25, 0.25], ["Mn", "4a", 0, 0, 0], ["Ge", "4b", 0.5, 0.5, 0.5]], "relaxed_in": "r²SCAN", "starting_structure": "a calculated one from the Materials Project"}, "values": {"formation_energy_in_BEEF-vdW_in_eV_per_atom": -0.245, "spread_of_the_formation_energy_over_BEEF-vdW's_ensemble_in_eV_per_atom": 0.109}, "notes_on_the_results": {"notes": ["The crystal was relaxed again in BEEF-vdW, from its ground state's magnetic order, and its volume grew by 3.7%.", "Formation energy: −0.245 eV per atom, with a spread of 0.109, from ferromagnetic hcp Co (space group P6_3/mmc), α-Mn (space group I-43m, taken as ferrimagnetic, unlike the real metal) and Ge (space group Fd-3m)."], "on_the_method": {"uncertainty_of_the_calculation": {"formation energy": "0.11 eV per atom"}}}, "run_times": {"this_calculation": ["VASP, BEEF-vdW single point (4 atoms, 5×5×5 k-mesh, spin-polarised, light settings): 26 s on 16 vCPUs (AMD EPYC).", "The learned potential PET-OMat, finite-difference Hessian to precondition DFT's relaxation, 2 runs (4 atoms): 11 to 13 s each on 4 vCPUs (AMD EPYC).", "VASP, BEEF-vdW relaxation, 2 runs (4 atoms, spin-polarised, 3 steps): 2.1 min (432 k-points) and 4.2 min (13×13×13 k-mesh) on 16 vCPUs (AMD EPYC).", "VASP, BEEF-vdW single point with its error ensemble, 3 runs: from 20 s (2 atoms, 13×13×13 k-mesh) to 1.7 min (4 atoms, 13×13×13 k-mesh, spin-polarised) on 16 vCPUs (AMD EPYC), summing to 3.1 min.", "VASP, BEEF-vdW single point with its error ensemble (29 atoms, 6×6×6 k-mesh, spin-polarised): 30 min on 32 vCPUs (AMD EPYC).", "Together these used 19 vCPU-hours."]}}